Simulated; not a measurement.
{"formula": "PaO2", "space_group": "Fm-3m", "property": "relaxed structure and formation energy", "method": {"name": "r²SCAN", "program": "dft", "known_error": "On compounds of Pa to Cm in our tests, with or without rVV10, it missed over 50 measured formation enthalpies by 0.07 to 0.08 eV per atom and 147 volumes by 2.2% on average."}, "notes": ["A learned potential took the relaxation's first steps, and DFT finished it. No distortion of lower symmetry was looked for, except any that an order of spins or orbitals brings, so the crystal may be unstable against one.", "The values with spin–orbit coupling rest on a further run, with no atom moved. All the others leave it out. With Pa to Cm we haven't tested the coupling's effect on the formation energy against measurement, and it can differ much between functionals and between programs.", "The hull is built from a list of measured and predicted phases of these elements, in the same method. Most of those were relaxed by a learned potential and then loosely by DFT, which in a few left the potential's cell as it was.", "In our tests the cohesive energies of Th to Cm missed by up to 1 eV per atom.", "The states at the Fermi level are averaged over about 0.1 eV.", "The formation energy is relative to tetragonal Pa and O₂ molecules.", "Few compounds of Pa have been made, so a missing competing phase is likelier than usual.", "Protactinium has no stable isotope, so this crystal is radioactive."], "caution": "Some of these results are doubtful; see the notes after them.", "values": {"formation_energy_eV_per_atom": -3.833, "energy_above_hull_meV_per_atom": 0, "cohesive_energy_eV_per_atom": 7.85, "band_gap_eV": 0.0, "states_at_fermi_level_per_eV_per_atom": 0.65, "unenhanced_sommerfeld_coefficient_mJ_per_K2_per_mol_of_atoms": 1.53, "density_g_per_cm3": 10.87, "volume_Å3_per_atom": 13.39, "magnetic_order": "none", "list_of_orders": [{"order": "parallel spins", "energy_meV_per_magnetic_atom": -1.3}, {"order": "no moments", "energy_meV_per_magnetic_atom": 0}], "formation_energy_with_spin_orbit_eV_per_atom": -3.858, "band_gap_with_spin_orbit_eV": 0.0, "states_at_fermi_level_with_spin_orbit_per_eV_per_atom": 0.87, "dimensions_of_bonding": 3, "is_polar": false, "nearest_neighbours_Å": {"Pa–O": 2.35}, "neighbours": {"Pa": "8 O at 2.35 Å [PaO₈ cube]", "O": "4 Pa at 2.35 Å"}, "shortest_distances_of_other_pairs_Å": {"Pa–Pa": 3.84}, "lowest_mixture_of_other_formulas": [{"formula": "Pa13O24", "space_group": "P1", "share_of_atoms": 0.726, "formation_energy_eV_per_atom": -3.69, "structure_is_by_analogy": true}, {"formula": "Pa2O5", "space_group": "R-3m", "share_of_atoms": 0.275, "formation_energy_eV_per_atom": -3.848, "structure_is_from": "our own calculations"}], "energy_above_that_mixture_meV_per_atom": -100}, "measured": ["Measured at an unlisted temperature: a = 5.518 Å (U.S. Atomic Energy Commission Report, page 3167, 1951; COD 1539308). The relaxed volume is 4.3% smaller.", "Measured: density 10.45 g/cm³ (fluorite).", "Measured: density 10.45 g/cm³ (298 K).", "Measured: volume 14.00 Å³/atom (diffraction).", "Measured: volume 13.90 Å³/atom (diffraction)."], "structure": {"cell": {"a": 5.437}, "sites": [["Pa", "4a", 0, 0, 0], ["O", "8c", 0.25, 0.25, 0.25]], "relaxed_in": "r²SCAN", "before_relaxation": {"source": "a measured one from the Crystallography Open Database", "space_group": "Fm-3m", "cell": {"a": 5.518}, "sites": [["Pa", "4a", 0, 0, 0], ["O", "8c", 0.25, 0.25, 0.25]]}}, "notes_on_the_results": {"notes": ["Through its 8 O, Pa shares edges with 12 Pa.", "Learned potentials relaxed some other structures of this formula and put them higher, and DFT didn't calculate them. The nearest is in space group P4_2/mnm, and is estimated to lie about 160 meV per atom higher.", "The relaxed crystal is itself among the listed phases, one from the Materials Project, and the Materials Project or the COD lists a sample in its space group.", "This is the lowest state found from five collinear starts. The list's distances and energies, per Pa, are from rougher runs with fewer k-points, on the structure relaxed from parallel spins. The differences below zero are too small for those runs to tell, and the lowest had no final run.", "r²SCAN puts the filled 5f levels of protactinium too high and the empty ones too low, which can close a gap. Such salts are usually insulators, so the real crystal may well have a gap.", "Spin–orbit coupling's change in the states at the Fermi level is so large that it may come from a sharp peak in the density of states, and is then unreliable."]}, "run_times": {"relaxation_and_ground_state": ["r²SCAN single point, 8 runs: from 2 s (3 atoms, 432 k-points, light settings) to 22 s (6 atoms, 256 k-points, spin-polarised, light settings) on 4 vCPUs (AMD EPYC), summing to 59 s.", "r²SCAN relaxation, 3 runs (3 atoms): from 12 s (17×17×17 k-mesh, 4 steps) to 19 s (1,024 k-points, spin-polarised, 5 steps) on 4 vCPUs (AMD EPYC), summing to 49 s.", "r²SCAN single point with band energies (3 atoms, 10×10×10 k-mesh, bands at 177 k-points): 4 s on 4 vCPUs (AMD EPYC).", "r²SCAN single point with density of states (3 atoms, 15×15×15 k-mesh): 5 s on 4 vCPUs (AMD EPYC).", "r²SCAN+SOC single point with density of states (3 atoms, 15×15×15 k-mesh): 30 s on 4 vCPUs (AMD EPYC).", "Together these used 9.8 vCPU-minutes."]}}